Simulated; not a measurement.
{"material": "amorphous Si₆₇H₂₂C₁₁ at 1.996 g/cm³", "family": "covalent amorphous films", "design": {"base": "Si", "second": "C", "second_percent": 11, "third": "H", "third_percent": 22, "fourth": null, "fourth_percent": 0, "packing": 88}, "nominal_atomic_percent": {"C": 11.0, "H": 22.0, "Si": 67.0}, "method": "One cell of this glass, which learned potentials quenched from the melt and DFT then relaxed. One cell's values scatter about the glass's. Springs hindered gas molecules from forming while it was hot, and where there is Si they also hinder any O from bonding to C or H. The density is an input. So fast a quench leaves far more dangling bonds than a real film has, and the composition may really crystallise or unmix. VASP then calculated the cells in r²SCAN+rVV10 at one k-point, without spin. A cell counts as relaxed if no force is over 0.15 eV/Å. A learned potential proposes how the ions follow a strain or a field, and directions in which it slides are pinned. That can leave one cell's modulus a fifth too high. The moduli are Voigt's averages, an upper bound. Neighbours are counted within 0.4 Å of the sum of their covalent radii but not across four-membered rings, and their means are over the atoms other than hydrogen. The mean bond length averages each kind of bond's median, and leaves out bonds to hydrogen. The formation energy is from the elements' crystals and molecules, whose runs had their own cutoff and k-meshes, with no correction. The electrons' responses are plain r²SCAN's. ε∞ and the Born charges are from our DFT code, by perturbation theory on a 6×6×6 mesh, and the ions' part of κ from its r²SCAN+rVV10 forces at one k-point, all with the cells as VASP had relaxed them. VASP's spectrum, of independent electrons on a 2×2×2 mesh, serves only to test each cell's gap and ε∞. No index is given.", "check_against_measurements": {"summary": "Against measurements on deposited films, at their measured densities, this method's mean error, and its root-mean-square error in a change, were: Young's modulus 15% high and 31% (9 cases, and 4 with no value); index 31% high and 76% (10 cases, and 7 with no value); dielectric constant κ 4% low and 23% (13 cases, and 1 with no value). Over amorphous materials of all sorts, they were 1% high and 2% for 50 bond lengths, and 1% high and 13% for 53 coordination numbers. The index did no better than predicting no change. No formation energy or thermal conductivity was compared. Those cases had ε∞, the Born charges and the forces from VASP, so κ with our DFT code's hasn't been compared with measurements.", "properties": {"Young's modulus": {"bar": "missed, with an error in a change of 31%, against a bar of 22% and 143% for predicting no change", "least_change_taken_as_resolved": "37%"}, "dielectric constant κ": {"bar": "missed, with an error in a change of 23%, against a bar of 15% and 40% for predicting no change", "least_change_taken_as_resolved": "27%"}, "mean bond length": {"bar": "missed, with an error in a change of 2.7% among films, against a bar of 2% and 22% for predicting no change", "least_change_taken_as_resolved": "4%"}, "mean coordination number": {"bar": "missed, with an error in a change of 13% (15% among films), against a bar of 10% and 69% for predicting no change", "least_change_taken_as_resolved": "17%"}}, "failed": {"refractive index": "an error in a change of 76%, against a bar of 3.5% and 18% for predicting no change"}}, "caution": "Some of these results are doubtful; see the notes after them.", "atoms_in_the_cell": {"C": 13, "H": 26, "Si": 79}, "density_g_per_cm3": 1.996, "youngs_modulus_gpa": 82.21, "mean_coordination": 3.946, "mean_bond_length_angstrom": 2.269, "formation_energy_ev_per_atom": 0.22, "pressure_gpa": -0.268, "static_dielectric_constant": 13.498, "bulk_modulus_gpa": 51.041, "shear_modulus_gpa": 33.377, "electronic_dielectric_constant": 12.184, "hse06_gap_between_levels_at_gamma_ev": 0.897, "failures": [], "structure_from_the_learned_potential": {"cubic_cell_side_angstrom": 12.594, "positions_angstrom": {"C": [[0.908, 10.164, 5.441], [1.534, 7.871, 9.467], [11.822, 12.523, 3.371], [1.907, 9.462, 4.927], [0.087, 2.305, 4.981], [3.864, 7.071, 6.189], [3.314, 5.775, 5.683], [0.216, 3.129, 6.247], [12.083, 9.924, 5.135], [1.121, 3.441, 2.764], [3.404, 3.097, 4.467], [2.212, 0.51, 3.512], [2.418, 5.796, 4.655]], "H": [[11.294, 11.487, 8.455], [11.438, 10.25, 5.956], [1.208, 10.846, 2.478], [11.281, 3.226, 8.411], [0.832, 4.014, 6.069], [1.126, 10.986, 6.111], [12.283, 12.469, 6.198], [2.933, 9.69, 5.169], [0.624, 8.307, 9.881], [5.114, 9.991, 9.47], [0.729, 2.578, 7.042], [1.714, 8.661, 4.229], [11.901, 8.854, 4.997], [11.256, 6.025, 10.062], [0.032, 6.692, 7.313], [2.366, 12.482, 4.405], [1.704, 11.449, 8.242], [1.265, 6.936, 8.974], [8.215, 1.758, 12.289], [1.971, 6.75, 4.378], [1.93, 8.556, 8.714], [0.813, 7.568, 2.698], [12.034, 10.02, 10.221], [2.059, 0.809, 6.846], [2.584, 3.649, 7.138], [3.073, 7.821, 6.299]], "Si": [[5.53, 2.435, 9.341], [7.818, 9.95, 11.457], [11.088, 3.348, 11.65], [6.404, 11.769, 11.943], [0.888, 0.679, 0.365], [11.341, 10.732, 3.572], [6.984, 2.616, 2.88], [11.261, 3.803, 7.039], [6.033, 8.562, 11.908], [4.04, 0.556, 9.378], [3.519, 5.552, 1.446], [4.47, 6.208, 9.75], [7.268, 6.477, 7.554], [8.689, 1.051, 3.231], [0.899, 12.293, 2.512], [7.659, 10.603, 7.653], [3.823, 9.407, 11.802], [9.419, 3.603, 9.89], [5.052, 7.303, 7.68], [4.979, 1.98, 4.081], [7.077, 3.718, 0.879], [10.132, 12.17, 11.478], [4.364, 7.536, 2.349], [7.854, 1.814, 9.255], [6.491, 6.615, 10.847], [4.448, 10.914, 2.689], [1.751, 2.189, 4.064], [9.995, 4.576, 3.953], [9.965, 8.056, 2.949], [7.85, 0.382, 7.219], [9.294, 3.378, 5.841], [10.127, 5.81, 9.1], [8.956, 4.224, 12.113], [3.868, 0.561, 2.638], [10.243, 6.693, 4.935], [5.471, 9.754, 8.039], [9.603, 10.522, 0.424], [1.739, 6.334, 12.592], [7.865, 4.991, 2.87], [11.28, 6.121, 7.021], [3.63, 3.957, 6.127], [3.094, 9.31, 1.475], [4.247, 11.642, 11.078], [9.376, 1.054, 5.501], [2.058, 2.988, 10.145], [11.736, 0.707, 5.1], [8.294, 7.033, 1.656], [2.58, 4.472, 3.363], [4.862, 4.036, 0.196], [7.654, 9.738, 5.476], [8.529, 6.466, 11.951], [0.768, 4.213, 11.839], [8.075, 0.662, 11.282], [8.415, 7.294, 9.543], [2.752, 0.995, 11.538], [6.409, 8.384, 1.575], [6.363, 10.771, 1.492], [11.402, 9.343, 1.619], [8.379, 11.534, 2.204], [2.791, 7.505, 10.809], [11.957, 3.187, 3.41], [9.143, 10.102, 3.783], [1.475, 2.881, 1.032], [4.192, 3.982, 10.501], [4.556, 11.371, 6.563], [8.164, 7.461, 5.67], [6.659, 5.971, 4.683], [4.876, 7.613, 4.644], [10.885, 1.295, 2.372], [8.879, 9.618, 9.389], [5.358, 9.997, 4.744], [11.295, 1.216, 0.008], [2.73, 12.346, 7.64], [10.883, 10.816, 9.72], [5.748, 0.867, 6.127], [3.689, 2.065, 0.777], [7.225, 4.406, 6.45], [5.484, 2.999, 7.11], [0.934, 8.2, 1.349]]}}, "structure_relaxed_by_dft": {"cubic_cell_side_angstrom": 12.594, "positions_angstrom": {"C": [[0.964, 10.201, 5.365], [1.623, 7.792, 9.441], [11.805, 12.542, 3.359], [1.953, 9.476, 4.858], [0.059, 2.308, 5.007], [3.817, 7.092, 6.228], [3.293, 5.782, 5.696], [0.169, 3.106, 6.294], [12.129, 9.941, 5.122], [1.098, 3.442, 2.783], [3.398, 3.11, 4.473], [2.205, 0.528, 3.497], [2.41, 5.809, 4.652]], "H": [[11.267, 11.525, 8.422], [11.515, 10.258, 5.974], [1.18, 10.881, 2.423], [11.198, 3.273, 8.452], [0.803, 3.989, 6.143], [1.204, 11.063, 5.982], [12.287, 12.436, 6.182], [2.981, 9.734, 5.067], [0.694, 8.225, 9.821], [5.161, 10.084, 9.492], [0.658, 2.527, 7.091], [1.763, 8.627, 4.215], [11.957, 8.866, 4.982], [11.246, 6.077, 10.036], [12.56, 6.74, 7.279], [2.362, 12.486, 4.386], [1.64, 11.433, 8.189], [1.375, 6.851, 8.938], [8.131, 1.666, 12.346], [1.961, 6.765, 4.376], [2.045, 8.478, 8.698], [0.836, 7.558, 2.746], [12.097, 10.068, 10.166], [2.112, 0.863, 6.928], [2.516, 3.677, 7.125], [3.004, 7.827, 6.317]], "Si": [[5.441, 2.353, 9.41], [8.009, 9.711, 11.56], [11.046, 3.407, 11.707], [6.567, 11.562, 11.863], [0.858, 0.716, 0.331], [11.334, 10.748, 3.58], [6.952, 2.56, 2.808], [11.217, 3.818, 7.062], [6.118, 8.421, 11.991], [3.891, 0.481, 9.624], [3.525, 5.56, 1.46], [4.613, 6.199, 9.848], [7.209, 6.548, 7.42], [8.672, 1.025, 3.244], [0.885, 12.334, 2.482], [7.684, 10.617, 7.691], [3.901, 9.275, 11.847], [9.373, 3.653, 9.94], [5.014, 7.292, 7.72], [4.958, 1.993, 4.076], [7.099, 3.706, 0.832], [10.17, 12.168, 11.476], [4.361, 7.546, 2.377], [7.808, 1.832, 9.302], [6.709, 6.562, 10.85], [4.461, 10.948, 2.663], [1.731, 2.2, 4.083], [9.949, 4.554, 3.958], [9.963, 8.059, 3.017], [7.841, 0.397, 7.242], [9.244, 3.392, 5.873], [10.08, 5.839, 9.122], [8.935, 4.399, 12.107], [3.851, 0.596, 2.588], [10.188, 6.677, 4.951], [5.487, 9.78, 7.951], [9.69, 10.53, 0.467], [1.733, 6.362, 0.045], [7.828, 4.921, 2.844], [11.215, 6.143, 7.042], [3.594, 3.967, 6.147], [3.11, 9.334, 1.492], [4.656, 11.165, 10.676], [9.365, 1.061, 5.517], [1.901, 3.282, 10.099], [11.721, 0.701, 5.109], [8.319, 6.968, 1.739], [2.566, 4.486, 3.367], [4.847, 4.038, 0.211], [7.622, 9.75, 5.485], [8.786, 6.706, 12.051], [0.723, 4.29, 11.93], [8.097, 0.606, 11.279], [8.313, 7.272, 9.31], [2.523, 1.34, 11.352], [6.445, 8.336, 1.674], [6.375, 10.72, 1.469], [11.421, 9.319, 1.659], [8.377, 11.51, 2.212], [2.843, 7.431, 10.835], [11.93, 3.196, 3.428], [9.149, 10.117, 3.834], [1.468, 2.888, 1.049], [4.148, 3.994, 10.507], [4.521, 11.415, 6.549], [8.037, 7.433, 5.477], [6.556, 5.843, 4.614], [4.848, 7.594, 4.671], [10.852, 1.316, 2.371], [8.92, 9.56, 9.392], [5.329, 10.008, 4.746], [11.254, 1.256, 0.018], [2.72, 12.346, 7.714], [10.904, 10.82, 9.686], [5.746, 0.89, 6.122], [3.663, 2.057, 0.684], [7.148, 4.396, 6.474], [5.414, 2.98, 7.183], [0.958, 8.215, 1.404]]}}, "notes_on_the_results": {"known_limit": "A later test found that the cells of amorphous Si₆₇H₂₂C₁₁ at 1.996 g/cm³ (a packing of 88) have partly unmixed. On average, Si is 89% of the atoms in a cell's richer half and 50% in the other, where a random mix would give about 74% and 60%. The means over the cells may therefore depend on their size, and needn't be a uniform film's."}, "run_times": ["melt and quenches on learned NEPs in LAMMPS, and an anneal on PET-MAD-S 1.6, 6 runs (118 to 119 atoms): 5,510 to 9,874 s each on 4 vCPUs (AMD EPYC).", "r²SCAN response to a field in our DFT code (118 atoms): 141 s on one H100.", "r²SCAN+rVV10 force constants in our DFT code, along moves proposed by the learned potential PET-MAD-S 1.6 (118 atoms): 678 s on 8 vCPUs (Intel Xeon)."]}